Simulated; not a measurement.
{"formula": "GaTiV3Se8", "space_group": "R3m", "property": "band gap", "method": {"name": "HSE06, without phonons or spin–orbit coupling", "program": "dft", "known_error": "In our tests on 44 magnetic insulators of 3d metals, HSE06 missed the measured gap, mostly an edge of absorption, by 0.7 eV on average, and was usually too wide."}, "notes": ["HSE06 can open a false gap in a magnetic chalcogenide, pnictide or intermetallic compound of V, Cr, Fe, Co or Ni that is really a metal, or make a real gap far too wide: in one of our tests three times the measured one.", "The remaining notes are on the crystal's structure and ground state.", "r²SCAN can choose the wrong magnetic order, or give one to a crystal that really has none."], "caution": "The crystal's structure or ground state is in some doubt; see the notes after the results.", "values": {"band_gap_eV": 0.86, "gap_type": "direct", "valence_top_at": "Γ", "conduction_bottom_at": "Γ", "least_direct_gap_eV": 0.86}, "structure": {"cell": {"a": 7.308, "c": 18.057}, "sites": [["Ga", "3a", 0, 0, 0], ["Ti", "3a", 0, 0, 0.3906], ["V", "9b", 0.189, 0.811, 0.2038], ["Se", "3a", 0, 0, 0.1359], ["Se", "3a", 0, 0, 0.6275], ["Se", "9b", 0.1695, 0.8305, 0.4557], ["Se", "9b", 0.1789, 0.8211, 0.9524]], "relaxed_in": "r²SCAN", "starting_structure": "a guess, made by putting other elements into another crystal's structure, and relaxing or resizing it with learned potentials"}, "ground_state": {"method": "r²SCAN", "program": "dft", "energy_above_hull_meV_per_atom": 0, "band_gap_eV": 0.09, "magnetic_order": "ferromagnetic", "kind_of_order_is_decided_in_this_method": false}, "notes_on_the_results": {"notes": ["Both edges belong to the minority spin.", "The remaining notes are on the crystal's structure and ground state.", "The magnetic order is undecided, since the lowest states are too close to rank with confidence.", "The gap depends on the order: in r²SCAN and on the same k-points, another state, with opposed spins and no net moment, has a gap of 0.67 eV.", "The Ti ions lie on a symmetry axis and, by a rough count from the net moment, may have their d level partly filled, and no run started from a Jahn–Teller distortion that alternates from ion to ion. So r²SCAN could have missed a gap that needs such a distortion, or an order of the orbitals or charges.", "Calculated moments can open a gap as narrow as this crystal's in one that is really a metal, as r²SCAN's do in TaSe₂, though a real gap may also be wider."]}, "run_times": {"this_property": ["HSE06 single point with band energies, 3 runs (13 atoms, 3×3×3 k-mesh, spin-polarised): from 77 s (bands at 3 k-points) to 2.4 min (bands at 5 k-points) on 16 vCPUs, summing to 5.4 min.", "PBEsol+U single point, 7 runs (13 atoms, 2×2×2 k-mesh, spin-polarised): 6 to 21 s each on 4 vCPUs (AMD EPYC), summing to 72 s.", "PBEsol+U search for the lowest filling of the orbitals (13 atoms, 2×2×2 k-mesh, spin-polarised, light settings): 27 s on 4 vCPUs (AMD EPYC).", "Together these used 93 vCPU-minutes."]}}